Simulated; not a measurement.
{"material": "Ca₀.₅Pb₀.₅HfO₃/KTa₀.₇₅Sb₀.₂₅O₃ on Ca₀.₅Pb₀.₅HfO₃(001)", "family": "junctions of perovskite oxides", "design": {"substrate": "Ca0.5Pb0.5HfO3", "face": "001", "first": "Ca0.5Pb0.5HfO3", "second": "KTa0.75Sb0.25O3"}, "junction": "Ca₀.₅Pb₀.₅HfO₃/KTa₀.₇₅Sb₀.₂₅O₃ on Ca₀.₅Pb₀.₅HfO₃(001)", "structure": "perovskite", "substrate": "Ca₀.₅Pb₀.₅HfO₃", "face": "(001)", "method": {"program": "dft", "version": "0.2.0 for most permittivities and relaxations of superlattices", "settings": "PAW at 520 eV. Each layer is relaxed in r²SCAN as a strained bulk crystal. Its band edges are those of a dielectric-dependent hybrid, which is PBE0 with its share of exact exchange set once to the inverse of the layer's electronic permittivity in r²SCAN. r²SCAN adds the shifts from a finer k-mesh and from spin–orbit coupling. The potentials at the atoms of an r²SCAN superlattice line up the two layers, whose middles are held while the interfaces relax, and the barriers are the mean of its two interfaces'."}, "check_against_measurements": {"summary": "The barrier for holes was compared with five measured junctions (Schafranek et al., 2011; Treske et al., 2015; Baniecki et al., 2017; Kim et al., 2019; Hoffmann et al., 2026), which are too few for a verdict. Two of the five are photoemission values that their authors think 0.3 and 0.4 eV too small, and two more junctions were left out since laboratories disagree. Its mean error was 0.58 eV in a value, more than the measured values' mean size of 0.34 eV, and 0.43 eV in a change between two junctions, which beats predicting no change (0.73 eV) only through one of the five. Two barriers calculated as 1.1 eV were measured as 0.16 and 0.30 eV, and one calculated as −0.54 eV as 0.15 eV. HSE06, which hadn't been chosen beforehand, did better on the same five, with 0.37 eV in a value and 0.16 eV in a change. The barrier for electrons did worse than predicting no change, with a mean error of 1.2 eV on six junctions, whose values were derived from valence offsets and gaps, or from tunnelling fits that their authors call underestimates (Kim et al., 2017 and 2019; Cho et al., 2021). Alloys and the gaps are unchecked.", "properties": {"barrier for holes": {"bar": "missed, with too few cases, an error in a change of 0.43 eV, against a bar of 0.35 and 0.73 for predicting no change, and an error in a value of 0.58 eV, against a bar of 0.17", "least_change_taken_as_resolved": "0.75 eV"}}, "failed": {"barrier for electrons": "an error in a change of 0.83 eV, against a bar of 0.13 and 0.27 for predicting no change"}}, "warnings": "An alloy is one small ordered cell, the interfaces are undoped, and the atoms don't vibrate. Whether a layer could be grown, or would relax its strain, separate or take another structure, is untested. Each bulk layer keeps a centre of inversion, so a ferroelectric is calculated unpolarised. The superlattice's free planes can polarise. In five junctions with a titanate, barring their moves in the plane changed the r²SCAN line-up by up to 0.05 eV. Relaxed in the DFT code's r²SCAN, eleven alloys' lattice constants lay from 0.1% below to 0.8% above the interpolated ones, so an alloy's strains can be out by that much. Two B cations in equal amounts are in rock-salt order, whose gap may be far from a random alloy's. The layers share an AO plane at one interface and a BO₂ plane at the other, and the barriers are the mean of the two. Those planes leave no charge even where the cations' valences differ, so any electron gas is left out.", "definitions": "The barrier for electrons is the second layer's conduction edge less the first's, and that for holes is the first's valence edge less the second's. Of the four methods, the last is the result, and the only one that the check against measurements speaks of. The substrate only sets the lattice in the plane. Strain is positive under tension, against a lattice that in an alloy is interpolated linearly between calculated ones.", "barriers_from_the_first_layer_into_the_second_eV": {"r²SCAN": {"electrons": -1.834, "holes": 0.655}, "HSE06": {"electrons": -1.775, "holes": 0.944}, "dielectric-dependent hybrid": {"electrons": -1.726, "holes": 0.98}, "that hybrid with spin–orbit coupling": {"electrons": -1.406, "holes": 0.99}}, "calculated_alignment": "staggered (type II)", "layers": [{"material": "Ca₀.₅Pb₀.₅HfO₃", "is_an_ordered_model_of_an_alloy": true, "strains_along_the_cell_vectors_in_the_plane_percent": [0.0, 0.0], "principal_strains_in_the_plane_percent": [0.0, 0.0], "strain_along_the_growth_percent": 0.07, "mean_bonds_A": {"Hf–O": 2.086}, "mean_B_O_B_angles_degrees": {"in the plane": 152.7, "across the plane": 151.8}, "electronic_permittivity_r2scan": 4.85, "share_of_exact_exchange": 0.206, "orbitals_of_the_edges_r2scan": {"valence": {"O 2p": 0.745, "Pb 6s": 0.245}, "conduction": {"O 2s": 0.113, "O 2p": 0.12, "Hf 5s": 0.006, "Hf 6s": 0.02, "Hf 5d": 0.13, "Ca 4s": 0.089, "Pb 6p": 0.516}}, "gap_eV": {"r²SCAN": 3.768, "HSE06": 4.374, "dielectric-dependent hybrid": 4.755, "that hybrid with spin–orbit coupling": 4.387}, "structure_before_relaxing_A": {"symbols": ["O", "O", "O", "O", "O", "O", "O", "O", "O", "O", "O", "O", "Hf", "Hf", "Hf", "Hf", "Ca", "Pb", "Ca", "Pb"], "cell": [[5.727, 0.0, 0.0], [0.0, 5.727, 0.0], [0.0, 0.0, 8.1]], "positions": [[1.288575, 1.574925, -0.20248], [4.152075, 1.288575, 0.20248], [1.574925, 4.438425, -0.20248], [4.438425, 4.152075, 0.20248], [0.286378, 0.0, 2.025], [2.577122, 2.8635, 2.025], [1.288575, 1.574925, 4.25248], [4.152075, 1.288575, 3.84752], [1.574925, 4.438425, 4.25248], [4.438425, 4.152075, 3.84752], [-0.286378, 0.0, 6.075], [3.149878, 2.8635, 6.075], [0.0, 0.0, 0.0], [2.8635, 2.8635, 0.0], [0.0, 0.0, 4.05], [2.8635, 2.8635, 4.05], [2.8635, 0.0, 2.025], [0.0, 2.8635, 2.025], [2.8635, 0.0, 6.075], [0.0, 2.8635, 6.075]]}, "structure_after_relaxing_A": {"symbols": ["O", "O", "O", "O", "O", "O", "O", "O", "O", "O", "O", "O", "Hf", "Hf", "Hf", "Hf", "Ca", "Pb", "Ca", "Pb"], "cell": [[5.727, 0.0, 0.0], [0.0, 5.727, 0.0], [0.0, 0.0, 8.10531]], "positions": [[1.229906, 1.63272, 7.772751], [4.029849, 1.17041, 0.399396], [1.697151, 4.55659, 7.705914], [4.497094, 4.09428, 0.332559], [0.53761, 0.003711, 2.026328], [2.443192, 3.094659, 2.026328], [1.229906, 1.63272, 4.385214], [4.029849, 1.17041, 3.653259], [1.697151, 4.55659, 4.452052], [4.497094, 4.09428, 3.720096], [5.18939, -0.003711, 6.078983], [3.283808, 2.632341, 6.078983], [-0.0, -0.0, 0.0], [2.8635, 2.8635, 0.0], [-0.0, -0.0, 4.052655], [2.8635, 2.8635, 4.052655], [2.904306, -0.213137, 2.026328], [-0.057579, 2.742877, 2.026328], [2.822694, 0.213137, 6.078983], [0.057579, 2.984123, 6.078983]]}}, {"material": "KTa₀.₇₅Sb₀.₂₅O₃", "is_an_ordered_model_of_an_alloy": true, "strains_along_the_cell_vectors_in_the_plane_percent": [1.65, 1.65], "principal_strains_in_the_plane_percent": [1.65, 1.65], "strain_along_the_growth_percent": -0.63, "mean_bonds_A": {"Ta–O": 2.009, "Sb–O": 2.013}, "mean_B_O_B_angles_degrees": {"in the plane": 180.0, "across the plane": 180.0}, "electronic_permittivity_r2scan": 4.6, "share_of_exact_exchange": 0.218, "orbitals_of_the_edges_r2scan": {"valence": {"O 2p": 1.0}, "conduction": {"Ta 5d": 1.0}}, "gap_eV": {"r²SCAN": 2.589, "HSE06": 3.543, "dielectric-dependent hybrid": 4.009, "that hybrid with spin–orbit coupling": 3.971}, "structure_before_relaxing_A": {"symbols": ["O", "O", "O", "O", "O", "O", "O", "O", "O", "O", "O", "O", "Ta", "Ta", "Ta", "Sb", "K", "K", "K", "K"], "cell": [[5.727, 0.0, 0.0], [0.0, 5.727, 0.0], [0.0, 0.0, 7.889121]], "positions": [[1.288575, 1.574925, -0.197245], [4.152075, 1.288575, 0.197245], [1.574925, 4.438425, -0.197245], [4.438425, 4.152075, 0.197245], [0.286326, 0.0, 1.97228], [2.577174, 2.8635, 1.97228], [1.288575, 1.574925, 4.141805], [4.152075, 1.288575, 3.747316], [1.574925, 4.438425, 4.141805], [4.438425, 4.152075, 3.747316], [-0.286326, 0.0, 5.916841], [3.149826, 2.8635, 5.916841], [0.0, 0.0, 0.0], [2.8635, 2.8635, 0.0], [0.0, 0.0, 3.94456], [2.8635, 2.8635, 3.94456], [2.8635, 0.0, 1.97228], [0.0, 2.8635, 1.97228], [2.8635, 0.0, 5.916841], [0.0, 2.8635, 5.916841]]}, "structure_after_relaxing_A": {"symbols": ["O", "O", "O", "O", "O", "O", "O", "O", "O", "O", "O", "O", "Ta", "Ta", "Ta", "Sb", "K", "K", "K", "K"], "cell": [[5.727, 0.0, 0.0], [-0.0, 5.727, 0.0], [-4e-06, 4e-06, 7.917162]], "positions": [[1.432167, 1.432175, 7.917167], [4.294826, 1.432161, 2e-06], [1.432169, 4.294844, 7.917159], [4.294829, 4.294829, -5e-06], [-6e-06, -3e-06, 1.978462], [2.8635, 2.863498, 1.978771], [1.428481, 1.428484, 3.958576], [4.298517, 1.428484, 3.958579], [1.428478, 4.29852, 3.958583], [4.298515, 4.298521, 3.958586], [5.727002, 7e-06, 5.9387], [2.863496, 2.863506, 5.938391], [0.0, -0.0, -0.0], [2.8635, 2.8635, -0.0], [-2e-06, 2e-06, 3.958581], [2.863498, 2.863502, 3.958581], [2.863494, -1e-06, 1.977289], [7e-06, 2.863511, 1.977299], [2.863502, 5e-06, 5.939873], [-1.1e-05, 2.863493, 5.939863]]}}], "superlattice": {"thicknesses_A": {"Ca₀.₅Pb₀.₅HfO₃": 22.3, "KTa₀.₇₅Sb₀.₂₅O₃": 25.7}, "atoms_held": [1, 3, 6, 8, 11, 14, 17, 20, 23, 26, 29, 31, 34, 36, 39, 42, 45, 48, 51, 53, 56, 59, 63, 66, 70, 73, 76, 79, 82, 85, 89, 92, 95, 98, 102, 105, 108, 111, 115, 118], "structure_before_relaxing_A": {"symbols": ["O", "O", "O", "O", "O", "O", "O", "O", "O", "O", "O", "O", "O", "O", "O", "O", "O", "O", "O", "O", "O", "O", "O", "O", "O", "O", "O", "O", "O", "O", "O", "O", "O", "Hf", "Hf", "Hf", "Hf", "Hf", "Hf", "Hf", "Hf", "Hf", "Hf", "Hf", "Ca", "Ca", "Ca", "Pb", "Pb", "Pb", "Ca", "Ca", "Pb", "Pb", "Pb", "O", "O", "O", "O", "O", "O", "O", "O", "O", "O", "O", "O", "O", "O", "O", "O", "O", "O", "O", "O", "O", "O", "O", "O", "O", "O", "O", "O", "O", "O", "O", "O", "O", "O", "O", "O", "O", "O", "O", "Ta", "Ta", "Ta", "Ta", "Ta", "Ta", "Ta", "Ta", "Ta", "Ta", "Sb", "Sb", "Sb", "K", "K", "K", "K", "K", "K", "K", "K", "K", "K", "K", "K", "K"], "cell": [[5.727, 0.0, 0.0], [0.0, 5.727, 0.0], [-1.3e-05, 1.3e-05, 48.020379]], "positions": [[1.229893, 1.632733, 47.68782], [1.229906, 1.63272, 7.772751], [1.229906, 1.63272, 15.878061], [4.029849, 1.17041, 8.504706], [4.029849, 1.17041, 16.610016], [1.697138, 4.556603, 47.620983], [1.697151, 4.55659, 7.705914], [1.697151, 4.55659, 15.811224], [4.497094, 4.09428, 8.437869], [4.497094, 4.09428, 16.543179], [0.53761, 0.003711, 2.026328], [0.53761, 0.003711, 10.131638], [0.53761, 0.003711, 18.236948], [2.443192, 3.094659, 2.026328], [2.443192, 3.094659, 10.131638], [2.443192, 3.094659, 18.236948], [1.229906, 1.63272, 4.385214], [1.229906, 1.63272, 12.490524], [1.229906, 1.63272, 20.595834], [4.029849, 1.17041, 3.653259], [4.029849, 1.17041, 11.758569], [4.029849, 1.17041, 19.863879], [1.697151, 4.55659, 4.452052], [1.697151, 4.55659, 12.557362], [1.697151, 4.55659, 20.662672], [4.497094, 4.09428, 3.720096], [4.497094, 4.09428, 11.825406], [4.497094, 4.09428, 19.930716], [5.18939, 5.723289, 6.078983], [5.18939, 5.723289, 14.184293], [3.283808, 2.632341, 6.078983], [3.283808, 2.632341, 14.184293], [3.283808, 2.632341, 22.289603], [0.0, 0.0, -0.0], [0.0, 5.727, 8.10531], [0.0, 5.727, 16.21062], [2.8635, 2.8635, 8.10531], [2.8635, 2.8635, 16.21062], [0.0, 5.727, 4.052655], [0.0, 5.727, 12.157965], [0.0, 5.727, 20.263275], [2.8635, 2.8635, 4.052655], [2.8635, 2.8635, 12.157965], [2.8635, 2.8635, 20.263275], [2.904306, 5.513863, 2.026328], [2.904306, 5.513863, 10.131638], [2.904306, 5.513863, 18.236948], [5.669421, 2.742877, 2.026328], [5.669421, 2.742877, 10.131638], [5.669421, 2.742877, 18.236948], [2.822694, 0.213137, 6.078983], [2.822694, 0.213137, 14.184293], [0.057579, 2.984123, 6.078983], [0.057579, 2.984123, 14.184293], [0.057579, 2.984123, 22.289603], [1.43217, 1.432172, 24.268898], [1.432166, 1.432176, 32.18606], [1.432162, 1.43218, 40.103222], [4.294825, 1.432162, 24.268895], [4.294821, 1.432166, 32.186057], [4.294817, 1.43217, 40.103219], [4.294826, 1.432161, 2e-06], [1.432172, 4.294841, 24.26889], [1.432168, 4.294845, 32.186052], [1.432164, 4.294849, 40.103214], [4.294828, 4.29483, 24.268888], [4.294824, 4.294834, 32.18605], [4.29482, 4.294838, 40.103212], [4.294816, 4.294842, 48.020374], [-7e-06, 5.726998, 26.247355], [5.726989, 5.727002, 34.164517], [5.726985, 5.727006, 42.081679], [2.863499, 2.863499, 26.247664], [2.863495, 2.863503, 34.164826], [2.863491, 2.863507, 42.081988], [1.42848, 1.428485, 28.227469], [1.428476, 1.428489, 36.144631], [1.428472, 1.428493, 44.061793], [4.298516, 1.428485, 28.227472], [4.298512, 1.428489, 36.144634], [4.298508, 1.428493, 44.061796], [1.428477, 4.298521, 28.227476], [1.428473, 4.298525, 36.144638], [1.428469, 4.298529, 44.0618], [4.298514, 4.298522, 28.227479], [4.29851, 4.298526, 36.144641], [4.298506, 4.29853, 44.061803], [5e-06, 5.727004, 22.290431], [1e-06, 8e-06, 30.207593], [-3e-06, 1.2e-05, 38.124755], [-7e-06, 1.6e-05, 46.041917], [2.863495, 2.863507, 30.207284], [2.863491, 2.863511, 38.124446], [2.863487, 2.863515, 46.041608], [-1e-06, 5.727001, 24.268893], [-5e-06, 5.727005, 32.186055], [-9e-06, 5.727009, 40.103217], [2.863499, 2.863501, 24.268893], [2.863495, 2.863505, 32.186055], [2.863491, 2.863509, 40.103217], [2.8635, 2.8635, 0.0], [-3e-06, 5.727003, 28.227474], [-7e-06, 5.727007, 36.144636], [-1.1e-05, 5.727011, 44.061798], [2.863497, 2.863503, 28.227474], [2.863493, 2.863507, 36.144636], [2.863489, 2.863511, 44.061798], [2.863493, 5.727, 26.246182], [2.863489, 5.727004, 34.163344], [2.863485, 5.727008, 42.080506], [6e-06, 2.863512, 26.246192], [2e-06, 2.863516, 34.163354], [-2e-06, 2.86352, 42.080516], [2.863505, 5.727002, 22.291604], [2.863501, 5.727006, 30.208766], [2.863497, 1e-05, 38.125928], [2.863493, 1.4e-05, 46.04309], [5.726988, 2.863494, 30.208756], [5.726984, 2.863498, 38.125918], [5.72698, 2.863502, 46.04308]]}, "structure_after_relaxing_A": {"symbols": ["O", "O", "O", "O", "O", "O", "O", "O", "O", "O", "O", "O", "O", "O", "O", "O", "O", "O", "O", "O", "O", "O", "O", "O", "O", "O", "O", "O", "O", "O", "O", "O", "O", "Hf", "Hf", "Hf", "Hf", "Hf", "Hf", "Hf", "Hf", "Hf", "Hf", "Hf", "Ca", "Ca", "Ca", "Pb", "Pb", "Pb", "Ca", "Ca", "Pb", "Pb", "Pb", "O", "O", "O", "O", "O", "O", "O", "O", "O", "O", "O", "O", "O", "O", "O", "O", "O", "O", "O", "O", "O", "O", "O", "O", "O", "O", "O", "O", "O", "O", "O", "O", "O", "O", "O", "O", "O", "O", "O", "Ta", "Ta", "Ta", "Ta", "Ta", "Ta", "Ta", "Ta", "Ta", "Ta", "Sb", "Sb", "Sb", "K", "K", "K", "K", "K", "K", "K", "K", "K", "K", "K", "K", "K"], "cell": [[5.727, 0.0, 0.0], [0.0, 5.727, 0.0], [-1.3e-05, 1.3e-05, 48.020379]], "positions": [[1.429411, 1.515193, 48.007681], [1.229906, 1.63272, 7.772751], [1.216977, 1.64552, 15.885068], [4.029849, 1.17041, 8.504706], [4.011262, 1.155523, 16.59088], [1.531651, 4.331053, 47.933714], [1.697151, 4.55659, 7.705914], [1.698484, 4.562986, 15.817317], [4.497094, 4.09428, 8.437869], [4.496275, 4.095545, 16.526044], [0.446619, -0.026983, 2.060079], [0.53761, 0.003711, 10.131638], [0.51289, -0.007283, 18.216763], [2.567285, 3.04862, 2.002603], [2.443192, 3.094659, 10.131638], [2.478465, 3.082561, 18.22303], [1.193634, 1.657222, 4.343201], [1.229906, 1.63272, 12.490524], [1.160665, 1.656644, 20.454102], [3.988197, 1.138645, 3.645383], [4.029849, 1.17041, 11.758569], [4.016157, 1.154885, 19.862275], [1.701582, 4.56653, 4.421893], [1.697151, 4.55659, 12.557362], [1.519881, 4.390105, 20.49409], [4.532442, 4.041968, 3.797767], [4.497094, 4.09428, 11.825406], [4.442063, 4.099614, 20.044526], [5.180954, 5.738755, 6.088469], [5.18939, 5.723289, 14.184293], [3.270894, 2.615478, 6.073596], [3.283808, 2.632341, 14.184293], [2.991024, 2.817623, 22.355968], [0.002798, -0.013219, 0.027242], [0.0, 5.727, 8.10531], [-0.01399, 5.734055, 16.19557], [2.8635, 2.8635, 8.10531], [2.872686, 2.862058, 16.200473], [-0.035817, 5.734678, 4.065838], [0.0, 5.727, 12.157965], [0.003193, 5.73643, 20.215672], [2.859963, 2.868626, 4.059895], [2.8635, 2.8635, 12.157965], [2.847677, 2.814313, 20.237907], [2.819199, 5.578657, 1.949214], [2.904306, 5.513863, 10.131638], [2.885083, 5.503022, 18.205015], [5.659913, 2.799406, 2.009438], [5.669421, 2.742877, 10.131638], [5.713499, 2.782439, 18.274879], [2.814484, 0.208895, 6.078253], [2.822694, 0.213137, 14.184293], [0.046633, 2.983957, 6.071363], [0.057579, 2.984123, 14.184293], [0.141922, 3.091531, 22.206565], [1.408784, 1.42519, 24.241134], [1.432166, 1.432176, 32.18606], [1.460582, 1.446013, 40.097651], [4.296703, 1.428512, 24.360054], [4.294821, 1.432166, 32.186057], [4.3226, 1.426963, 40.108544], [4.173145, 1.393591, 0.332171], [1.426278, 4.261021, 24.209187], [1.432168, 4.294845, 32.186052], [1.460674, 4.288755, 40.095062], [4.28143, 4.287606, 24.349241], [4.294824, 4.294834, 32.18605], [4.322064, 4.307502, 40.106808], [4.293829, 4.237204, 48.297422], [0.035473, 5.705521, 26.261191], [5.726989, 5.727002, 34.164517], [5.767921, 5.72985, 42.074043], [2.822419, 2.859848, 26.279511], [2.863495, 2.863503, 34.164826], [2.86214, 2.874077, 42.08002], [1.425073, 1.428986, 28.253843], [1.428476, 1.428489, 36.144631], [1.444218, 1.441756, 44.087995], [4.30077, 1.429453, 28.228189], [4.298512, 1.428489, 36.144634], [4.307718, 1.438995, 44.017038], [1.42838, 4.302041, 28.258439], [1.428473, 4.298525, 36.144638], [1.443886, 4.300338, 44.099608], [4.296694, 4.30192, 28.234258], [4.29851, 4.298526, 36.144641], [4.306741, 4.304874, 44.031772], [-0.152353, 5.662775, 22.345801], [-0.006119, 5.727486, 30.214162], [-3e-06, 1.2e-05, 38.124755], [-0.07925, 0.028919, 46.008215], [2.869988, 2.860613, 30.213544], [2.863491, 2.863511, 38.124446], [2.988652, 2.850615, 46.052687], [-0.006412, 5.858236, 24.286164], [-5e-06, 5.727005, 32.186055], [-0.095058, 5.728638, 40.104607], [2.908651, 2.964826, 24.290874], [2.863495, 2.863505, 32.186055], [2.767688, 2.865744, 40.100566], [2.810857, 2.858858, 0.006453], [0.003319, 5.732243, 28.241679], [-7e-06, 5.727007, 36.144636], [-0.006833, 5.737098, 44.063966], [2.862453, 2.867918, 28.243264], [2.863493, 2.863507, 36.144636], [2.874848, 2.87048, 44.054062], [2.85738, 5.75302, 26.286229], [2.863489, 5.727004, 34.163344], [2.837105, 5.731186, 42.077585], [0.013808, 2.902841, 26.288168], [2e-06, 2.863516, 34.163354], [-0.014005, 2.869197, 42.076777], [2.8607, 5.77805, 22.298426], [2.865121, 5.727962, 30.219037], [2.863497, 5.72701, 38.125928], [2.862939, 0.009345, 46.008132], [5.725798, 2.865603, 30.218993], [5.726984, 2.863498, 38.125918], [5.737674, 2.875461, 46.010189]]}}, "run_times": ["r²SCAN relaxation of a strained layer in the DFT code, 4 runs (20 atoms): 42 to 107 s each on 16 vCPUs (AMD EPYC, Intel Xeon).", "r²SCAN bands and permittivity of a strained layer in the DFT code, 2 runs (20 atoms): 39 to 97 s each on 16 vCPUs (AMD EPYC).", "r²SCAN, HSE06, dielectric-dependent hybrid and spin–orbit levels of a strained layer in the DFT code, 2 runs (20 atoms): 150 to 209 s each on 16 vCPUs (AMD EPYC, Intel Xeon).", "r²SCAN relaxation of the superlattice (120 atoms): 250 s on 16 vCPUs (AMD EPYC)."]}